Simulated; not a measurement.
{"material": "amorphous Ti₀.₆Ca₀.₄O₁.₆ on monolayer WSe₂", "family": "amorphous insulators on monolayer channels", "design": {"channel": "WSe2", "host": "Ti", "guest": "Ca", "share": 0.4, "nitrogen": 0}, "what": "one periodic stack of amorphous Ti₀.₆Ca₀.₄O₁.₆ and monolayer WSe₂, with two interfaces", "formula": "Ca20Ti30W12H8O84Se24", "method": "A stack is periodic, with one perfect trigonal prismatic sheet of 12 formula units between the two faces of a film of the insulator. The film was melted and quenched alone by the learned potential PET-MAD, with every mass set to 25 u, and four hydrogens on each face, which extra anions balance (two H₂O in an oxide). Restraints kept it within 21 Å, the anions apart, and each hydrogen on an anion near its face. That potential, with D3's dispersion, laid the sheet on the film and set the stack's height. Then r²SCAN+rVV10 relaxed its atoms for up to about eight steps at Γ, and r²SCAN at one other k-point lined up the sheet and the film's middle by the potentials at their atoms. The insulator's edges are medians over 6 cells of the glass alone, which PET-MAD quenched and r²SCAN relaxed. They are from PBE0 with 1/ε∞ of exact exchange, in one snapshot of PET-MAD's zero-point and 300 K vibrations. The sheet is cut from the 2H crystal, as r²SCAN+rVV10 relaxes that. Its edges are the free sheet's in HSE06, each moved as spin–orbit coupling moves r²SCAN's. The code is our DFT code, but for the crystal, the spin–orbit shifts and the glass's ε∞, which are VASP's.", "check_against_measurements": {"summary": "This method failed its check, against 20 barriers for holes by photoemission on MoS₂ and WS₂ of one or more layers. A change of insulator was 1.31 eV off (root mean square), where 0.5 was allowed and predicting no change gives 1.28. The values were 1.0 eV off, and the worst, one each of TiO₂ and ZnO, 2.5 eV. Three changes of channel on silica were 0.95 eV off, against 0.57. Six conduction edges by internal photoemission were from 0.4 eV too low to 1.4 eV too high. These figures are from before hydrogen was tethered to the anions in the melt. The channel's gap, which the barrier for electrons subtracts, is unchecked, as are the density, the permittivity and the bonds.", "properties": {}}, "caveats": ["The barriers rest on the dipoles of the film's faces, which the potential and the assumed amount of hydrogen set, and the standard errors leave that out. The potential feels no long-range field, and nothing keeps a film unpolarised. So a stack's barriers are for the film's middle, between faces whose own can differ by 2 eV. An insulator that is grown on a sheet may meet it quite differently, and its screening of the sheet's gap isn't included.", "A stack has a gap if r²SCAN gives it over 0.3 eV at its one k-point. The others are averaged in, and the mean is unsound if they are the majority.", "By our own rule, a cell is partly crystallised if its cations' strongest Bragg peak is over half a perfect crystal's. Glassy ones have 0.15 to 0.4 of it, and some lie between.", "The hybrid's gaps of these glasses can miss those of real films by about 2 eV either way. Silica's is 9.9 eV against a measured 8.9 (Afanas'ev and Stesmans, 2000).", "The quick quench leaves defects in some films, such as molecules of water, or silicon with under four anions."], "this_stack": {"electron_barrier_ev": 1.406, "hole_barrier_ev": 2.319, "r2scan_gap_at_one_k_point_ev": 2.267}, "mean_of_all_stacks": {"electron_barrier_ev": 1.178, "hole_barrier_ev": 2.547, "percent_with_a_gap": 100.0}, "partly_crystallised": false, "strongest_bragg_peak_of_the_cations": 0.197, "closest_pair_across_without_hydrogen": {"atoms": "Se–O", "angstrom": 2.95}, "hydrogens_on_no_anion": 0, "quench_ps": 15.0, "structure_from_learned_potential": {"lattice_angstrom": [[11.424, 0.0, 0.0], [-5.712, 9.894, 0.0], [0.0, 0.0, 26.494]], "sites_fractional": [["W", 0.1532, 0.6527, 0.074], ["Se", 0.8182, 0.3203, 0.0116], ["Se", 0.8192, 0.3205, 0.1359], ["W", 0.3199, 0.9858, 0.0742], ["Se", 0.986, 0.6527, 0.0111], ["Se", 0.9871, 0.653, 0.1368], ["W", 0.1541, 0.1532, 0.0744], ["Se", 0.8174, 0.8171, 0.0121], ["Se", 0.82, 0.8197, 0.1373], ["W", 0.318, 0.4858, 0.0752], ["Se", 0.9864, 0.1519, 0.0121], ["Se", 0.9861, 0.1531, 0.1359], ["W", 0.4851, 0.8192, 0.0745], ["Se", 0.1534, 0.486, 0.0111], ["Se", 0.1508, 0.4857, 0.1373], ["W", 0.4852, 0.3192, 0.0752], ["Se", 0.1525, 0.9859, 0.0115], ["Se", 0.1531, 0.9859, 0.1361], ["W", 0.6519, 0.6524, 0.0753], ["Se", 0.3197, 0.3201, 0.0125], ["Se", 0.3184, 0.3191, 0.138], ["W", 0.8177, 0.9843, 0.0742], ["Se", 0.4848, 0.6513, 0.0128], ["Se", 0.4851, 0.6531, 0.1379], ["W", 0.6514, 0.1522, 0.0742], ["Se", 0.3197, 0.8196, 0.0111], ["Se", 0.3187, 0.819, 0.1374], ["W", 0.8196, 0.4877, 0.0743], ["Se", 0.4854, 0.1538, 0.0121], ["Se", 0.486, 0.1522, 0.1374], ["W", 0.9856, 0.8186, 0.0741], ["Se", 0.6513, 0.4861, 0.0124], ["Se", 0.653, 0.4858, 0.1377], ["W", 0.9865, 0.3211, 0.0737], ["Se", 0.6522, 0.9855, 0.0114], ["Se", 0.6521, 0.986, 0.1368], ["O", 0.1627, 0.2411, 0.8929], ["O", 0.9353, 0.478, 0.7407], ["O", 0.8124, 0.8802, 0.5998], ["O", 0.5358, 0.0623, 0.505], ["O", 0.9014, 0.1529, 0.317], ["Ca", 0.9586, 0.6797, 0.7111], ["O", 0.5447, 0.7342, 0.7569], ["O", 0.7479, 0.3436, 0.2756], ["O", 0.5742, 0.7124, 0.901], ["O", 0.6817, 0.0162, 0.654], ["Ti", 0.0279, 0.9795, 0.4399], ["Ca", 0.3417, 0.6585, 0.7943], ["Ca", 0.4207, 0.8359, 0.4974], ["Ti", 0.9193, 0.8014, 0.6137], ["Ti", 0.8416, 0.6566, 0.8231], ["Ti", 0.8158, 0.1124, 0.7907], ["O", 0.7737, 0.2444, 0.8009], ["Ca", 0.4305, 0.1748, 0.4787], ["O", 0.1153, 0.6706, 0.6483], ["Ti", 0.471, 0.2494, 0.8605], ["O", 0.8615, 0.6419, 0.2507], ["O", 0.4645, 0.3725, 0.9055], ["Ti", 0.5825, 0.5933, 0.7628], ["O", 0.9738, 0.3587, 0.3962], ["O", 0.6921, 0.9851, 0.8405], ["O", 0.1113, 0.575, 0.4649], ["Ti", 0.0066, 0.4081, 0.5086], ["Ca", 0.4562, 0.5243, 0.3503], ["Ca", 0.4085, 0.545, 0.5373], ["O", 0.464, 0.9386, 0.7146], ["Ti", 0.8728, 0.6971, 0.4027], ["Ti", 0.7187, 0.8569, 0.8682], ["Ti", 0.344, 0.1532, 0.3661], ["O", 0.0097, 0.1133, 0.402], ["O", 0.5847, 0.483, 0.2957], ["O", 0.9465, 0.2261, 0.7352], ["O", 0.9257, 0.7514, 0.5413], ["O", 0.0518, 0.958, 0.2541], ["O", 0.6632, 0.6144, 0.4048], ["Ti", 0.5816, 0.8777, 0.7107], ["Ca", 0.2171, 0.9366, 0.7976], ["O", 0.8346, 0.635, 0.6341], ["Ti", 0.7403, 0.4974, 0.2934], ["Ca", 0.9094, 0.0617, 0.6811], ["O", 0.1096, 0.3339, 0.4963], ["O", 0.1928, 0.8802, 0.7138], ["O", 0.3006, 0.68, 0.7109], ["O", 0.8421, 0.8373, 0.4335], ["O", 0.1348, 0.6916, 0.3633], ["Ti", 0.0487, 0.407, 0.7308], ["Ca", 0.5544, 0.1289, 0.6585], ["O", 0.9686, 0.1356, 0.825], ["O", 0.8312, 0.5556, 0.3544], ["Ti", 0.7447, 0.3775, 0.7656], ["O", 0.8217, 0.1718, 0.2272], ["O", 0.2992, 0.8103, 0.8329], ["O", 0.631, 0.3707, 0.4831], ["Ca", 0.197, 0.2571, 0.8], ["O", 0.3134, 0.1237, 0.5538], ["O", 0.99, 0.5552, 0.5491], ["Ti", 0.6507, 0.8868, 0.6048], ["O", 0.7311, 0.9908, 0.4047], ["O", 0.2116, 0.826, 0.5248], ["O", 0.257, 0.5108, 0.3868], ["O", 0.584, 0.037, 0.2817], ["Ca", 0.7581, 0.8255, 0.5147], ["Ti", 0.2944, 0.2188, 0.6089], ["O", 0.117, 0.9013, 0.6116], ["O", 0.3747, 0.3968, 0.6011], ["Ti", 0.5971, 0.5032, 0.4665], ["O", 0.3202, 0.1521, 0.8274], ["Ca", 0.0561, 0.077, 0.3199], ["O", 0.1163, 0.1416, 0.6288], ["O", 0.4774, 0.4853, 0.7184], ["O", 0.1753, 0.4436, 0.778], ["O", 0.5566, 0.7609, 0.6563], ["Ca", 0.7557, 0.3619, 0.4154], ["Ca", 0.7716, 0.3179, 0.8819], ["O", 0.7499, 0.9804, 0.7426], ["O", 0.9873, 0.3499, 0.5756], ["O", 0.8944, 0.5185, 0.8403], ["O", 0.5061, 0.228, 0.3925], ["O", 0.7493, 0.5682, 0.7632], ["O", 0.537, 0.1448, 0.8932], ["O", 0.1187, 0.4324, 0.6665], ["O", 0.7349, 0.5838, 0.8862], ["O", 0.8658, 0.9581, 0.9084], ["O", 0.9962, 0.8483, 0.3595], ["O", 0.2752, 0.9787, 0.3367], ["O", 0.6578, 0.2982, 0.7138], ["O", 0.6684, 0.2534, 0.5844], ["Ti", 0.5663, 0.5508, 0.8831], ["Ti", 0.0998, 0.5237, 0.6103], ["Ca", 0.7488, 0.483, 0.5658], ["O", 0.3727, 0.9144, 0.6179], ["O", 0.9615, 0.8841, 0.6801], ["Ti", 0.6571, 0.7969, 0.4064], ["O", 0.5399, 0.7863, 0.5556], ["Ca", 0.2052, 0.3108, 0.4265], ["Ti", 0.6979, 0.166, 0.5346], ["O", 0.2313, 0.0775, 0.4231], ["Ti", 0.8703, 0.1598, 0.3832], ["Ca", 0.9971, 0.1593, 0.5576], ["O", 0.6345, 0.5914, 0.5251], ["O", 0.1448, 0.0939, 0.7379], ["Ti", 0.9719, 0.143, 0.8945], ["Ca", 0.063, 0.7885, 0.2907], ["O", 0.0112, 0.0204, 0.5003], ["O", 0.5486, 0.7583, 0.3533], ["Ti", 0.2011, 0.8614, 0.394], ["O", 0.2834, 0.2633, 0.3452], ["Ti", 0.7571, 0.1939, 0.2886], ["O", 0.8979, 0.2364, 0.9112], ["O", 0.0647, 0.8212, 0.4447], ["O", 0.258, 0.5817, 0.5838], ["Ca", 0.5322, 0.9627, 0.3644], ["Ti", 0.153, 0.0122, 0.6845], ["Ca", 0.3628, 0.5425, 0.6639], ["O", 0.0003, 0.7729, 0.8004], ["O", 0.8701, 0.5917, 0.4559], ["O", 0.7495, 0.7596, 0.8206], ["O", 0.4803, 0.5181, 0.821], ["Ti", 0.2645, 0.9466, 0.5763], ["O", 0.6142, 0.3427, 0.8209], ["O", 0.7576, 0.0493, 0.5535], ["O", 0.3531, 0.8896, 0.4209], ["Ti", 0.0241, 0.6977, 0.5055], ["O", 0.7247, 0.1879, 0.3602], ["O", 0.4158, 0.4163, 0.4627], ["O", 0.3382, 0.1357, 0.6578], ["O", 0.8313, 0.2889, 0.4873], ["Ti", 0.2816, 0.8041, 0.6784], ["Ti", 0.12, 0.5355, 0.3982], ["O", 0.5542, 0.7539, 0.4596], ["H", 0.0804, 0.9852, 0.2198], ["H", 0.5682, 0.9954, 0.2489], ["H", 0.8328, 0.6898, 0.2286], ["H", 0.8724, 0.1255, 0.2255], ["H", 0.2404, 0.2799, 0.9149], ["H", 0.977, 0.5393, 0.8231], ["H", 0.3016, 0.8099, 0.8692], ["H", 0.5325, 0.0669, 0.8768]]}, "structure_after_r2scan": {"lattice_angstrom": [[11.424, 0.0, 0.0], [-5.712, 9.894, 0.0], [0.0, 0.0, 26.494]], "sites_fractional": [["W", 0.1402, 0.6401, 0.0735], ["Se", 0.8054, 0.3082, 0.0109], ["Se", 0.8063, 0.3085, 0.1366], ["W", 0.3073, 0.9736, 0.0736], ["Se", 0.9731, 0.6403, 0.0103], ["Se", 0.9746, 0.6411, 0.1365], ["W", 0.1413, 0.1406, 0.0738], ["Se", 0.8045, 0.8047, 0.0109], ["Se", 0.8071, 0.8071, 0.1372], ["W", 0.3053, 0.4728, 0.0749], ["Se", 0.9745, 0.141, 0.0115], ["Se", 0.9741, 0.1405, 0.1359], ["W", 0.4733, 0.8067, 0.0737], ["Se", 0.1403, 0.4732, 0.0106], ["Se", 0.1381, 0.4735, 0.1373], ["W", 0.4735, 0.3073, 0.0749], ["Se", 0.1403, 0.9737, 0.0103], ["Se", 0.1406, 0.973, 0.1357], ["W", 0.6393, 0.6398, 0.0747], ["Se", 0.3081, 0.308, 0.0117], ["Se", 0.306, 0.3062, 0.1379], ["W", 0.8059, 0.9725, 0.0736], ["Se", 0.4714, 0.6379, 0.0118], ["Se", 0.4726, 0.6406, 0.1376], ["W", 0.6398, 0.1405, 0.0739], ["Se", 0.3072, 0.807, 0.0104], ["Se", 0.3067, 0.8067, 0.1367], ["W", 0.8064, 0.4748, 0.074], ["Se", 0.473, 0.1415, 0.0114], ["Se", 0.4734, 0.1395, 0.1375], ["W", 0.9727, 0.8066, 0.0734], ["Se", 0.6389, 0.4736, 0.0115], ["Se", 0.6406, 0.4739, 0.1379], ["W", 0.9727, 0.3081, 0.0737], ["Se", 0.64, 0.9736, 0.0104], ["Se", 0.6394, 0.9731, 0.1366], ["O", 0.1703, 0.2551, 0.8922], ["O", 0.9411, 0.4831, 0.739], ["O", 0.8182, 0.887, 0.5992], ["O", 0.5339, 0.0636, 0.5055], ["O", 0.8992, 0.1523, 0.3165], ["Ca", 0.9644, 0.6858, 0.711], ["O", 0.5527, 0.7396, 0.7557], ["O", 0.7551, 0.3463, 0.2761], ["O", 0.5898, 0.7203, 0.9062], ["O", 0.6874, 0.0214, 0.6546], ["Ti", 0.0272, 0.98, 0.4392], ["Ca", 0.349, 0.6598, 0.7942], ["Ca", 0.4215, 0.8359, 0.4992], ["Ti", 0.9236, 0.806, 0.6137], ["Ti", 0.8508, 0.6619, 0.8241], ["Ti", 0.8193, 0.1185, 0.7924], ["O", 0.778, 0.2514, 0.8021], ["Ca", 0.4308, 0.1786, 0.4784], ["O", 0.1221, 0.6753, 0.6476], ["Ti", 0.4794, 0.2625, 0.8609], ["O", 0.8643, 0.6468, 0.2526], ["O", 0.4745, 0.3894, 0.904], ["Ti", 0.5889, 0.5983, 0.7627], ["O", 0.9732, 0.3594, 0.3952], ["O", 0.6984, 0.9903, 0.8425], ["O", 0.1098, 0.5732, 0.4648], ["Ti", 0.0083, 0.4085, 0.5091], ["Ca", 0.4562, 0.5224, 0.3497], ["Ca", 0.413, 0.5473, 0.5365], ["O", 0.4687, 0.9455, 0.7137], ["Ti", 0.8729, 0.6984, 0.4024], ["Ti", 0.7285, 0.8662, 0.8718], ["Ti", 0.343, 0.1509, 0.366], ["O", 0.0093, 0.1134, 0.4012], ["O", 0.5867, 0.4798, 0.297], ["O", 0.9515, 0.2309, 0.7357], ["O", 0.9268, 0.7534, 0.5413], ["O", 0.062, 0.963, 0.2556], ["O", 0.6627, 0.6142, 0.4045], ["Ti", 0.5862, 0.8841, 0.7104], ["Ca", 0.2274, 0.9449, 0.7974], ["O", 0.8391, 0.6397, 0.6344], ["Ti", 0.7439, 0.4982, 0.2937], ["Ca", 0.9145, 0.0642, 0.6833], ["O", 0.109, 0.3317, 0.4965], ["O", 0.1968, 0.8839, 0.7138], ["O", 0.3085, 0.6863, 0.7106], ["O", 0.8411, 0.8367, 0.4339], ["O", 0.134, 0.6904, 0.3639], ["Ti", 0.0539, 0.4109, 0.7299], ["Ca", 0.558, 0.1346, 0.6583], ["O", 0.9739, 0.1405, 0.8249], ["O", 0.8306, 0.554, 0.3553], ["Ti", 0.7512, 0.3841, 0.7657], ["O", 0.811, 0.1598, 0.227], ["O", 0.2982, 0.8079, 0.8309], ["O", 0.6335, 0.3709, 0.4829], ["Ca", 0.202, 0.2621, 0.7998], ["O", 0.3141, 0.1254, 0.5531], ["O", 0.9914, 0.5573, 0.5493], ["Ti", 0.6556, 0.892, 0.6047], ["O", 0.7303, 0.9891, 0.4045], ["O", 0.2117, 0.8266, 0.5246], ["O", 0.2572, 0.5084, 0.3879], ["O", 0.5786, 0.0378, 0.2838], ["Ca", 0.7589, 0.8249, 0.5145], ["Ti", 0.2964, 0.221, 0.6083], ["O", 0.1207, 0.9048, 0.6115], ["O", 0.3782, 0.3995, 0.6007], ["Ti", 0.5999, 0.5034, 0.4662], ["O", 0.328, 0.1606, 0.8283], ["Ca", 0.0581, 0.084, 0.3186], ["O", 0.1191, 0.1438, 0.6281], ["O", 0.4833, 0.4896, 0.7182], ["O", 0.1817, 0.4486, 0.7766], ["O", 0.5606, 0.7666, 0.6559], ["Ca", 0.7577, 0.3627, 0.4149], ["Ca", 0.7829, 0.3357, 0.8828], ["O", 0.7532, 0.9871, 0.7439], ["O", 0.9889, 0.352, 0.5761], ["O", 0.9073, 0.5258, 0.8366], ["O", 0.5049, 0.2249, 0.3925], ["O", 0.7584, 0.5774, 0.763], ["O", 0.5523, 0.1669, 0.8956], ["O", 0.1266, 0.4377, 0.6657], ["O", 0.7494, 0.5816, 0.8874], ["O", 0.8779, 0.968, 0.91], ["O", 0.9934, 0.8481, 0.3599], ["O", 0.2763, 0.975, 0.3379], ["O", 0.6625, 0.3023, 0.7141], ["O", 0.669, 0.2576, 0.5842], ["Ti", 0.5856, 0.5666, 0.8809], ["Ti", 0.1043, 0.5274, 0.6096], ["Ca", 0.7507, 0.4863, 0.5663], ["O", 0.3765, 0.9173, 0.6169], ["O", 0.9661, 0.8883, 0.6799], ["Ti", 0.6553, 0.7952, 0.4062], ["O", 0.546, 0.7878, 0.5555], ["Ca", 0.2067, 0.3088, 0.4273], ["Ti", 0.6971, 0.1696, 0.5342], ["O", 0.2319, 0.0798, 0.4233], ["Ti", 0.8688, 0.1594, 0.3828], ["Ca", 0.995, 0.1588, 0.5579], ["O", 0.6369, 0.5917, 0.5248], ["O", 0.1495, 0.0989, 0.7376], ["Ti", 0.98, 0.1534, 0.8944], ["Ca", 0.0674, 0.7915, 0.2922], ["O", 0.0089, 0.0209, 0.4997], ["O", 0.5475, 0.7562, 0.3532], ["Ti", 0.2038, 0.86, 0.3952], ["O", 0.2835, 0.2623, 0.345], ["Ti", 0.7556, 0.1921, 0.2887], ["O", 0.9043, 0.2456, 0.9101], ["O", 0.0654, 0.8225, 0.4446], ["O", 0.2606, 0.5846, 0.5812], ["Ca", 0.5323, 0.964, 0.3656], ["Ti", 0.1582, 0.0162, 0.6845], ["Ca", 0.37, 0.5477, 0.6636], ["O", 0.0068, 0.7853, 0.8016], ["O", 0.8701, 0.5934, 0.4564], ["O", 0.7436, 0.7514, 0.8264], ["O", 0.4849, 0.5283, 0.8205], ["Ti", 0.2671, 0.9487, 0.5755], ["O", 0.6205, 0.3546, 0.82], ["O", 0.7563, 0.0538, 0.5537], ["O", 0.3542, 0.8861, 0.4225], ["Ti", 0.0237, 0.6983, 0.5054], ["O", 0.724, 0.1868, 0.3607], ["O", 0.4178, 0.4138, 0.4632], ["O", 0.3421, 0.1394, 0.6572], ["O", 0.8323, 0.2908, 0.4874], ["Ti", 0.2869, 0.8085, 0.6782], ["Ti", 0.1204, 0.5346, 0.3982], ["O", 0.5517, 0.7517, 0.4595], ["H", 0.0885, 0.9893, 0.2212], ["H", 0.56, 0.9956, 0.251], ["H", 0.8341, 0.6952, 0.2315], ["H", 0.8548, 0.1067, 0.2247], ["H", 0.2534, 0.2994, 0.9113], ["H", 0.987, 0.5451, 0.8176], ["H", 0.2859, 0.7979, 0.8669], ["H", 0.5425, 0.0823, 0.8839]]}, "definitions": "The barrier for holes is the channel's valence edge less the insulator's, and that for electrons is the insulator's conduction edge less the channel's. By our own rule, the glass's valence edge passes over one filled level for every 20 anions, which in oxides usually puts it 0.2 to 0.7 eV under the highest, and with nitrogen can put it further. Its conduction edge passes over up to as many empty levels that are spread over fewer than ten atoms.", "run_times": ["r²SCAN and HSE06 on the channel in our DFT code, 2 runs (3 to 12 atoms): 24 to 45 s each on 16 vCPUs (AMD EPYC, Intel Xeon).", "melt, quench and vibrations of the glass with PET-MAD, 6 runs (104 atoms): 1,650 to 1,858 s each on 4 vCPUs (AMD EPYC).", "r²SCAN relaxation of the glass in our DFT code, 6 runs (104 atoms): 216 to 1,390 s each on 16 vCPUs (AMD EPYC, Intel Xeon).", "levels of the glass in our DFT code, once with HSE06 and twice with dielectric-dependent PBE0, 6 runs (104 atoms): 281 to 527 s each on 16 vCPUs (AMD EPYC, Intel Xeon).", "melt and quench of the film with PET-MAD, 16 runs (142 atoms): 1,912 to 2,545 s each on 4 vCPUs (AMD EPYC).", "relaxation of the sheet on the film with PET-MAD and D3, 16 runs (178 atoms): 501 to 804 s each on 4 vCPUs (AMD EPYC).", "r²SCAN+rVV10 relaxation of the stack in our DFT code, 16 runs (178 atoms): 92 to 715 s each on 16 vCPUs (AMD EPYC, Intel Xeon)."]}